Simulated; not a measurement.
{"formula": "InSeF", "space_group": "C2/m", "property": "surface energy and band edges", "of": {"face": "(1 0 0)", "termination": "Se, with F at 1.00 Å beneath it as cut"}, "method": {"name": "r²SCAN+rVV10 on a slab, with HSE06 for the band edges that are marked so", "program": "dft", "known_error": "In our tests on ten faces, ionisation energies were on average 0.4 eV off in HSE06 and 0.8 in r²SCAN, and up to 1.1 and 1.7 too low (MgO), and seven faces' affinities 0.3 and 0.4 eV off on average, and up to 0.9 and 1.2; the surface energy is untested."}, "notes": ["Layers, chains or molecules can stay where the learned potential left them, with forces under the limit, so the outer atoms' moves are unsure.", "The cut breaks no bond between nearest neighbours.", "The slab is bare and stoichiometric. A learned potential (PET-OMat) chose its cut and starting positions, from which r²SCAN+rVV10 relaxed it, with its middle held. A reconstruction may have been missed.", "The remaining notes are on the crystal's structure and ground state.", "The gap in r²SCAN+rVV10 is typically 20 to 30% too narrow, by our tests."], "structure": {"cell": {"a": 12.078, "b": 3.847, "c": 5.948, "beta": 113.59}, "sites": [["In", "4i", 0.227, 0, 0.2445], ["Se", "4i", 0.4064, 0, 0.6829], ["F", "4i", 0.1838, 0, 0.8629]], "relaxed_in": "r²SCAN+rVV10", "starting_structure": "a calculated one from the Alexandria database", "slab": {"atoms": 24, "thickness_A": 22.1, "surface_cell": {"a": 3.85, "b": 5.95, "gamma": 90.0}}}, "values": {"surface_energy_J_per_m2": 0.14, "cleavage_energy_meV_per_A2": 17.2, "ionisation_energy_eV": 6.2, "electron_affinity_eV": 4.84, "ionisation_energy_hse06_eV": 6.46, "electron_affinity_hse06_eV": 4.59, "gap_at_face_eV": 1.36, "tensile_surface_stress_averaged_over_directions_N_per_m": 0.3, "outer_atoms_move_out_from_slab_middle_A": {"Se": 0.04}}, "ground_state": {"method": "r²SCAN+rVV10", "program": "dft", "energy_above_hull_meV_per_atom": 38, "magnetic_order": "none"}, "notes_on_the_results": {"notes": ["The remaining notes are on the crystal's structure and ground state.", "The crystal's relaxation began in space group P-1 with 6 atoms in the primitive cell, and ended within 0.03 Å of the higher symmetry of space group C2/m."]}, "run_times": {"this_property": ["The learned potential PET-OMat, first guess at the structure, which DFT may not use (6 atoms): 9 s on 4 vCPUs (Intel Xeon).", "The learned potential PET-OMat, screening and relaxations of candidate slabs (at most 128 atoms, 13 faces): 90 s on 16 vCPUs (Intel Xeon).", "r²SCAN+rVV10 relaxation in a fixed cell (18 atoms, 15 k-points, cell with vacuum, 5 steps): 4 s on one H100 GPU.", "r²SCAN+rVV10 single point, 2 runs: 9 s (6 atoms, 120 k-points) and 25 s (18 atoms, 24 k-points, cell with vacuum) on 4 vCPUs (Intel Xeon 6975P-C).", "r²SCAN+rVV10 relaxation in a fixed cell (24 atoms, 15 k-points, cell with vacuum, 2 steps): 11 s on 16 vCPUs (Intel Xeon).", "r²SCAN+rVV10 single point (24 atoms, 24 k-points, cell with vacuum): 17 s on 16 vCPUs (Intel Xeon).", "r²SCAN+rVV10 single point (18 atoms, 12 k-points, cell with vacuum): 22 s on 4 vCPUs (Intel Xeon).", "r²SCAN+rVV10 single point with band energies (24 atoms, 24 k-points, bands at 46 k-points, cell with vacuum): 28 s on 16 vCPUs (Intel Xeon).", "r²SCAN+rVV10 single point with band energies, 2 runs (6 atoms, bands at 1 k-point): 9 s (72 k-points) and 14 s (140 k-points) on 4 vCPUs (Intel Xeon).", "HSE06 single point with band energies (6 atoms, 140 k-points, bands at 2 k-points): 27 s on 16 vCPUs (Intel Xeon).", "HSE06 single point (18 atoms, 12 k-points, cell with vacuum): 53 s on 16 vCPUs (Intel Xeon).", "Together these used 66 vCPU-minutes and 4 s of an H100."]}}